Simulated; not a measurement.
{"what": "The passage of one Bi atom through monolayer 1T-TiS₂ with no defect.", "series": ["Metals through monolayer 1T-TiS₂ with no defect (the metal changes)", "Bi through openings in monolayer 1T-TiS₂ (the opening changes)", "Bi through sheets with no defect (the sheet changes)"], "method": "Plane-wave PAW DFT in our DFT code, with a smooth cutoff about 360 eV, Gaussian smearing of 0.05 eV, a dipole correction and a search for lower electronic states at each minimum and top. Structures, and every value that names no other method, are from r²SCAN+rVV10 on a shifted 2×2 k-mesh, at its own lattice constant. The values of HSE06+rVV10, rev-vdW-DF2, RPBE are single points at those structures, and not their own minima or saddles. HSE06's rVV10 has our DFT code's own fitted damping. RPBE has no dispersion. Each value under energies includes the change that r²SCAN+rVV10 gave on a shifted 4×4 k-mesh. The periodic cell is neutral, with one guest, and the sheet free-standing, with no substrate, metal film or field. Energies are static, with no zero-point or thermal terms, and with collinear spin and no spin–orbit coupling.", "search": "The learned potential PET-MAD-S 1.6 proposed the structures: it dropped the atom on up to ten spots of each face (or of one, where they're alike) and put it at 16 random places in the sheet, all within 2.3 Å of the cell's middle, and relaxed 2 ways through, of which 1 had its minima relaxed in DFT. The minima and tops given here were then relaxed in r²SCAN+rVV10, with every atom free and the cell fixed, the tops by a climbing elastic band. The atom was also dropped on any of the usual sites that those lacked in r²SCAN+rVV10 itself. The path is the lowest over all those hops, which may be joined through copies by symmetry. Hops that looked far lower than the highest weren't climbed. No path was tried on which the atom stays behind in place of one of the sheet's, so a lower route may exist. The landings and the path were chosen on the coarser k-mesh. In choosing the deepest minimum, one more within 0.15 eV of the lowest was also compared on the finer one.", "lab_check": "The barriers are unchecked, as we found no measured one for a metal's passage through a known opening. Against related measurements, mostly on supported sheets or bulk crystals, r²SCAN+rVV10 missed two of our marks. Taking a top under the free atom's energy plus 0.3 eV as passable, it gave 4 of 5 reported outcomes (3 of them inferred with DFT's help), but not the only one that was blocked, Au at bilayer silica. For K on graphene it gave a binding 46% (0.46 eV) stronger, and a height just over 7% lower, than those on graphite, against marks of 25% and 7%. It met our marks on 6 bond lengths in graphene's holes (1.2% off on average; 4 are EXAFS fits of N-doped carbon powders) and on adatoms' sites and magnetism (5 of 6 right, but not Co's site).", "known_errors": "The search can miss a lower path or minimum. A second one, with other random starts and twice the effort, moved 5 of 58 random cases' barriers by over 0.1 eV: one down by 0.4 eV (53%), and four up by 8 to 14%. Another learned potential led DFT to a barrier over 0.1 eV lower in 2 of 27 (by 4 to 5%), and to such a deeper minimum in 1 of 28 (by 7% of its binding). Cells about twice as large moved 10 barriers by 0.05 eV on average (1.5% of their mean, but 45% of the smallest), and their binding energies by up to 7%, though the cases that depend most on the k-mesh weren't among them. In 4 cases VASP, on the same structures, differed by up to 0.02 eV in the barrier (at most 8%) and up to 0.13 eV in the binding energy (29% of that one).", "definitions": "A minimum counts if the guest has pulled none of the sheet's atoms from its place, or else only where no other was found. A landing is the lowest such one that an atom dropped from that side relaxed into, which can lie within the sheet, or at which the proposed paths stopped at over 1.9 Å from the middle on that side, if the way from there has the same top. A barrier is the path's top over that landing, so it leaves out the energy to get away again afterwards. The binding energy is the free atom's and the empty sheet's, less that of the deepest minimum that counts, which needn't lie on the path. A height is over the sheet's middle plane, as that lies about the atom. The solid metal is rhombohedral Bi.", "empty_sheet": {"cell": "Ti16S32", "unstrained_lattice_constant_A": 3.411, "faces_are_alike": true, "widest_straight_channel_radius_to_the_nuclei_A": 1.14, "cell_moment_muB": {"r²SCAN+rVV10": 0.0, "HSE06+rVV10": 0.0, "rev-vdW-DF2": 0.0, "RPBE": 0.0}, "work_function_of_the_upper_face_eV": 5.98}, "free_atom_moment_muB": {"r²SCAN+rVV10": 3.0, "HSE06+rVV10": 3.0, "rev-vdW-DF2": 3.0, "RPBE": 3.0}, "outcome": "In r²SCAN+rVV10 the cell's moment is 2 μB at the upper landing and 0 at the top, so the barrier assumes that the spin changes freely on the way.", "energies": {"barrier_from_above_eV": {"r²SCAN+rVV10": 3.8, "HSE06+rVV10": 3.53, "rev-vdW-DF2": 3.55, "RPBE": 3.39}, "binding_energy_eV": {"r²SCAN+rVV10": 1.29, "HSE06+rVV10": 1.05, "rev-vdW-DF2": 1.75, "RPBE": 1.01}, "top_over_the_free_atom_eV": {"r²SCAN+rVV10": 2.5, "HSE06+rVV10": 2.48, "rev-vdW-DF2": 1.79, "RPBE": 2.38}, "deepest_minimum_over_the_solid_metal_eV": {"r²SCAN+rVV10": 1.25}, "top_over_the_solid_metal_eV": {"r²SCAN+rVV10": 5.05}}, "agreement": {"barrier_from_above": "The 4 functionals span 0.41 eV (11% of r²SCAN+rVV10's value), and agree on the sign.", "binding_energy": "The 4 functionals span 0.74 eV (57% of r²SCAN+rVV10's value), and agree on the sign.", "top_over_the_free_atom": "The 4 functionals span 0.71 eV (28% of r²SCAN+rVV10's value), and agree on the sign."}, "rates": {"about": "log₁₀ of the passages a second of an atom at the upper landing, by Arrhenius's law with an assumed, and not calculated, attempt frequency of 10¹³ per second. It leaves out getting away on the far side, and the atom's leaving by easier ways.", "at_100_C": {"r²SCAN+rVV10": -38.3, "HSE06+rVV10": -34.7, "rev-vdW-DF2": -34.9, "RPBE": -32.8, "spread_in_decades": 5.5}, "at_400_C": {"r²SCAN+rVV10": -15.5, "HSE06+rVV10": -13.4, "rev-vdW-DF2": -13.6, "RPBE": -12.4, "spread_in_decades": 3.1}}, "landing_from_above": {"height_A": 3.07, "nearest_neighbours_A": {"S": [2.54, 2.54, 2.54], "Ti": [3.2]}, "guest_hirshfeld_moment_muB": 0.03, "guest_bader_charge_e": 1.25, "largest_move_of_a_sheet_atom_A": 0.27, "cell_moment_muB": {"r²SCAN+rVV10": 2.03, "HSE06+rVV10": 3.0, "rev-vdW-DF2": 1.82, "RPBE": 1.97}, "about_the_moments": "On the finer k-mesh r²SCAN+rVV10 gives the cell 0.43 μB, so these moments, and the splitting of any levels, come partly from the coarser one.", "work_function_of_the_upper_face_eV": 4.7}, "top_of_the_path": {"height_A": 1.19, "nearest_neighbours_A": {"S": [2.55, 2.67], "Ti": [2.68, 2.71, 3.15]}, "guest_hirshfeld_moment_muB": 0.0, "guest_bader_charge_e": 0.69, "sheet_bonds_opened": ["S–Ti from 2.42 to 4.94 Å", "S–Ti from 2.45 to 3.15 Å", "S–Ti from 2.42 to 4.07 Å", "S–Ti from 2.42 to 3.98 Å", "S–Ti from 2.42 to 3.50 Å"], "largest_move_of_a_sheet_atom_A": 1.55, "cell_moment_muB": {"r²SCAN+rVV10": 0.0, "HSE06+rVV10": 1.0, "rev-vdW-DF2": 0.0, "RPBE": 0.0}, "about_the_moments": "On so coarse a k-mesh a hybrid can give a sheet with little or no gap a false moment.", "work_function_of_the_upper_face_eV": 5.58, "energy_of_bending_the_sheet_alone_eV": 5.17}, "path": {"about": "From above to below, in r²SCAN+rVV10, without the finer mesh. Energies count from the landing from above, and the images' include the smearing's entropy.", "steps": [{"minimum_eV": 0.0, "height_A": 3.07, "nearest_neighbours_A": {"S": [2.54, 2.54, 2.54], "Ti": [3.2]}}, {"hop": "not climbed, as it looked far lower than the highest"}, {"minimum_eV": 0.37, "height_A": 2.93, "nearest_neighbours_A": {"S": [2.5, 2.51, 2.51]}}, {"hop": "climbed", "top_eV": 3.78, "images_height_A": [2.93, 3.28, 2.97, 2.65, 2.37, 2.29, 1.39, 1.19, -0.0], "images_eV": [0.37, 0.02, 0.16, 1.08, 1.05, 1.73, 3.31, 3.78, 3.56], "images_cell_moment_muB": [2.1, 0.0, 2.1, 0.0, 1.0, 1.0, 0.0, 0.0, 0.0], "its_dips_relaxed": [{"minimum_eV": 0.02, "height_A": 3.27, "nearest_neighbours_A": {"S": [2.53, 2.54]}}]}, {"minimum_eV": 3.56, "height_A": -0.0, "nearest_neighbours_A": {"Ti": [2.66, 2.66], "S": [2.68, 2.68, 2.72, 2.73]}}, {"hop": "climbed", "top_eV": 3.78, "images_height_A": [-0.0, -1.19, -1.38, -2.24, -2.37, -2.64, -2.99, -3.27, -2.93], "images_eV": [3.56, 3.78, 3.33, 1.86, 1.04, 1.09, 0.16, 0.02, 0.37], "images_cell_moment_muB": [0.0, 0.0, 0.0, 1.0, 1.0, 0.0, 2.1, 0.0, 2.1], "its_dips_relaxed": [{"minimum_eV": 1.04, "height_A": -2.36, "nearest_neighbours_A": {"S": [2.45], "Ti": [3.2, 3.2]}}, {"minimum_eV": 0.02, "height_A": -3.27, "nearest_neighbours_A": {"S": [2.53, 2.54]}}]}, {"minimum_eV": 0.37, "height_A": -2.93, "nearest_neighbours_A": {"S": [2.5, 2.51, 2.51]}}, {"hop": "not climbed, as it looked far lower than the highest"}, {"minimum_eV": 0.0, "height_A": -3.07, "nearest_neighbours_A": {"S": [2.54, 2.54, 2.54], "Ti": [3.2]}}]}, "structures": {"about": "Cartesian positions in Å, from r²SCAN+rVV10, of the guest and of 24 of the sheet's atoms about its way.", "cell": [[13.645, 0.0, 0.0], [-6.822, 11.817, 0.0], [0.0, 0.0, 17.0]], "empty": ["Ti -0.84 1.50 0.00", "S 0.86 0.50 1.41", "S -0.86 -0.50 -1.41", "Ti -2.57 4.41 0.00", "S -0.86 3.44 1.41", "S -2.55 2.47 -1.41", "Ti 0.84 -1.50 0.00", "S 2.55 -2.47 1.41", "S 0.86 -3.44 -1.41", "Ti 2.54 1.45 0.00", "S 4.26 0.49 1.41", "S 2.56 -0.49 -1.41", "Ti 0.87 4.46 0.00", "S 2.56 3.45 1.41", "S 0.85 2.45 -1.41", "Ti 4.28 -1.45 0.00", "S 4.27 2.47 -1.41", "Ti -4.28 1.45 0.00", "S -2.56 0.49 1.41", "S -4.26 -0.49 -1.41", "Ti -0.87 -4.46 0.00", "Ti -2.54 -1.45 0.00", "S -0.85 -2.45 1.41", "S -2.56 -3.45 -1.41"], "landing_from_above": ["Bi 0.85 -1.48 2.93", "Ti -1.00 1.55 -0.04", "S 0.85 0.54 1.39", "S -0.89 -0.47 -1.45", "Ti -2.56 4.43 0.03", "S -0.86 3.44 1.42", "S -2.61 2.48 -1.43", "Ti 0.85 -1.47 -0.27", "S 2.60 -2.49 1.40", "S 0.86 -3.49 -1.45", "Ti 2.70 1.54 -0.04", "S 4.27 0.49 1.43", "S 2.60 -0.47 -1.45", "Ti 0.85 4.43 -0.01", "S 2.57 3.44 1.42", "S 0.85 2.43 -1.34", "Ti 4.39 -1.40 -0.03", "S 4.31 2.48 -1.42", "Ti -4.32 1.51 0.05", "S -2.57 0.50 1.44", "S -4.31 -0.46 -1.43", "Ti -0.83 -4.58 -0.04", "Ti -2.70 -1.38 -0.04", "S -0.89 -2.48 1.39", "S -2.53 -3.43 -1.34"], "top_of_the_path": ["Bi -0.01 0.31 0.80", "Ti -1.12 1.83 -1.15", "S 1.60 0.55 2.76", "S -1.02 -0.38 -1.90", "Ti -2.66 4.49 -0.38", "S -0.92 3.34 0.79", "S -2.99 2.76 -2.07", "Ti 1.16 -2.08 1.08", "S 3.04 -2.89 2.04", "S 0.90 -3.26 -0.86", "Ti 2.95 1.34 1.03", "S 4.77 0.38 1.92", "S 2.37 -0.45 -0.43", "Ti 0.79 4.44 -0.48", "S 2.35 3.62 1.39", "S 0.77 2.68 -2.02", "Ti 4.40 -1.62 0.41", "S 4.05 2.26 -1.03", "Ti -4.43 1.63 -0.40", "S -2.67 0.52 0.86", "S -4.52 -0.44 -1.83", "Ti -0.87 -4.44 0.33", "Ti -2.81 -1.30 -0.66", "S -0.87 -2.69 1.91", "S -2.38 -3.51 -1.42"]}, "run_times": ["relaxation with r²SCAN+rVV10 in our DFT code (3 atoms): 6 s on 8 vCPUs (AMD EPYC).", "starting structures, relaxed by the learned potential PET-MAD-S 1.6 (48 atoms): 31 s on 4 vCPUs (AMD EPYC).", "r²SCAN+rVV10 relaxations in our DFT code, with searches for lower electronic states, 10 runs (48 to 49 atoms): 81 to 650 s each on 16 vCPUs (AMD EPYC, Intel Xeon).", "a search for resting places and paths, by the learned potential PET-MAD-S 1.6 (49 atoms): 473 s on 8 vCPUs (Intel Xeon).", "r²SCAN+rVV10 climbing elastic band in our DFT code, with a search for lower electronic states at its top, 2 runs (49 atoms): 1,412 to 1,942 s each on 16 vCPUs (Intel Xeon).", "single points in our DFT code, with searches for lower electronic states, by r²SCAN+rVV10, rev-vdW-DF2, RPBE, 5 runs (1 to 49 atoms): 36 to 1,918 s each on 16 vCPUs (AMD EPYC, AMD EPYC 9755, Intel Xeon).", "HSE06+rVV10 single point in our DFT code, started from r²SCAN+rVV10's, with searches for lower electronic states, 2 runs (49 atoms): 1,472 to 4,229 s each on 16 vCPUs (AMD EPYC, Intel Xeon).", "single points in our DFT code, with searches for lower electronic states, by r²SCAN+rVV10 (48 atoms): 81 s on 16 vCPUs (AMD EPYC).", "HSE06+rVV10 single point in our DFT code, started from r²SCAN+rVV10's, with searches for lower electronic states, 2 runs (1 to 48 atoms): 12 to 27 s each on one H200.", "r²SCAN+rVV10 relaxation of the solid metal in our DFT code (2 atoms): 14 s on 8 vCPUs (AMD EPYC)."]}